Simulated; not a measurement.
{"formula": "SrCO3", "space_group": "Pnma", "property": "the volume at which its energy is least, and the bulk modulus", "method": {"name": "AFQMC on the volume, starting from the crystal as relaxed in r²SCAN", "program": "Our DFT code; VASP 6.6.1", "by_quantity": ["bulk modulus: AFQMC, under hydrostatic pressure; in a supercell of 20 atoms, carried to the infinite crystal by the RPA", "volume: AFQMC; in a supercell of 20 atoms, carried to the infinite crystal by the RPA"], "in_general": "Auxiliary-field quantum Monte Carlo (AFQMC), without a constraint, in a supercell of up to 168 electrons, carried to the infinite crystal by Hartree–Fock and the random-phase approximation (RPA). It takes three volumes, without vibrations. For twelve simple crystals its volumes lay 0.9% above the measurements in Goldzak et al. (2022) on average, and r²SCAN's 1.2%. Its bulk moduli missed by 2% (at most 8%), and r²SCAN's by 3%. Our DFT code does the random walk, with harder atomic datasets than a ground state's, at their own cutoff. VASP gives Hartree–Fock and the RPA. Our own scripts choose the supercells, extrapolate in the basis and the k-mesh, and add the parts.", "caveats": ["Our DFT code calculated the energy by auxiliary-field quantum Monte Carlo (AFQMC) at 11.69, 12.92 and 14.28 Å³ per atom, in a supercell of 20 atoms at one k-point, with a basis made from PBEsol's orbitals. VASP carried it to the infinite crystal by the random-phase approximation (RPA) on Hartree–Fock orbitals. The cell's shape changes as it does under a slight pressure in r²SCAN. At each volume, r²SCAN relaxed the atoms.", "The errors are judged from the walk's noise, and from our tests on other crystals against measurements and in larger supercells."]}, "notes": ["Our DFT code calculated the energy by auxiliary-field quantum Monte Carlo (AFQMC) at 11.69, 12.92 and 14.28 Å³ per atom, in a supercell of 20 atoms at one k-point, with a basis made from PBEsol's orbitals. VASP carried it to the infinite crystal by the random-phase approximation (RPA) on Hartree–Fock orbitals. The cell's shape changes as it does under a slight pressure in r²SCAN. At each volume, r²SCAN relaxed the atoms.", "The errors are judged from the walk's noise, and from our tests on other crystals against measurements and in larger supercells. The curve's shape is r²SCAN's: the volume takes only its slope from AFQMC, and the bulk modulus its curvature too."], "structure": {"cell": {"a": 5.992, "b": 5.115, "c": 8.43}, "sites": [["Sr", "4c", 0.2434, 0.25, 0.0837], ["C", "4c", 0.0868, 0.25, 0.7415], ["O", "4c", 0.0962, 0.25, 0.5892], ["O", "8d", 0.0874, 0.0321, 0.8183]], "relaxed_in": "r²SCAN", "starting_structure": "a measured one from the Crystallography Open Database"}, "values": {"volume_by_AFQMC_in_Å³_per_atom": 12.79, "correction_by_AFQMC_to_the_volume_in_%": -1, "bulk_modulus_by_AFQMC_in_GPa": 60}, "notes_on_the_results": {"notes": ["Volume by AFQMC: 12.79 ± 0.16 Å³ per atom, with the atoms at rest, which is 1.0% smaller than r²SCAN's 12.92. The difference is no more than the error, so it doesn't settle which volume is the larger.", "Bulk modulus by AFQMC: 60 ± 6 GPa, at that volume. On the same path r²SCAN gives 62 GPa, at its own volume.", "From the smallest volume to the largest, AFQMC's energy changes by 6 meV per atom, and r²SCAN's by −4. Of AFQMC's, Hartree–Fock gives −66, the RPA's correlation 70 and the walk 2.", "Found in the same way, and set against r²SCAN's, the volume with Hartree–Fock alone is over 5% larger, and with the RPA on Hartree–Fock orbitals it is about 1% smaller."], "on_the_method": {"uncertainty_of_the_calculation": {"bulk modulus": "6.0 GPa", "volume": "0.16 Å³ per atom"}}}, "run_times": {"this_calculation": ["Our DFT code, PBEsol ground state (20 atoms, 18 k-points): 4 s on 4 vCPUs (AMD EPYC).", "Our DFT code, r²SCAN relaxation in a fixed cell, 6 runs (20 atoms, 160 k-points): from 20 s to 41 s (both of those: 6 steps) on 16 vCPUs, summing to 3.0 min.", "Our DFT code, free-projection AFQMC energy with its PBEsol orbitals, 3 runs (20 atoms, 1 k-point, 120 correlated electrons, 390 orbitals): from 43 min to 73 min (both of those: statistical error of 0.5 meV per atom) on 32 vCPUs, summing to 3.1 h."]}}